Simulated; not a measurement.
{"formula": "Ca3MgMnO6", "space_group": "R-3c", "property": "band gap and magnetic moments under pressure", "method": {"name": "r²SCAN+U (U = 1.7 eV on Mn), from cells of slightly less and more volume with the shape and atoms relaxed, at 0 K", "program": "dft", "known_error": "In our tests of r²SCAN on nine mostly stiff crystals without moments, the gap's dE/d ln V was on average 1.0 eV from the measured one and its dE/dP 7 meV per GPa, though a soft crystal's error per GPa can be many times that, and those tests say nothing of a magnet's slopes."}, "notes": ["The remaining notes are on the crystal's structure and ground state.", "In our tests on oxides, the gap in r²SCAN with a U missed measured ones by 0.5 eV on average, and was about as often too wide as too narrow.", "r²SCAN+U can choose the wrong magnetic order, or give one to a crystal that really has none."], "caution": "Some of these results are doubtful; see the notes after them.", "values": {"gap_slope_with_pressure_meV_per_GPa": 27.0, "gap_slope_with_log_volume_eV": -3.58, "least_direct_gap_slope_with_log_volume_eV": null, "log_moment_slope_with_log_volume": 0.28, "hydrostatic_bulk_modulus_GPa": 133}, "structure": {"cell": {"a": 9.13, "c": 10.518}, "sites": [["Ca", "18e", 0.3632, 0, 0.25], ["Mg", "6a", 0, 0, 0.25], ["Mn", "6b", 0, 0, 0], ["O", "36f", 0.025, 0.1774, 0.3905]], "relaxed_in": "r²SCAN+U (U = 1.7 eV on Mn)", "starting_structure": "a guess, made by putting other elements into another crystal's structure, and relaxing or resizing it with learned potentials"}, "ground_state": {"method": "r²SCAN+U", "program": "dft", "energy_above_hull_meV_per_atom": 0, "band_gap_eV": 3.2, "magnetic_order": "antiferromagnetic"}, "notes_on_the_results": {"notes": ["With 2% less and more volume (steps of 0.02 in ln V), and the shape and atoms relaxed, in the same magnetic order, the pressure changes by +2.77 and −2.53 GPa, which is a bulk modulus of 133 GPa. Each 1% of volume changes a by 0.36% and c by 0.28%.", "The r²SCAN+U gap changes by +71 meV when squeezed and by −72 meV when stretched, so dE/d ln V is −3.58 eV and dE/dP is 27.0 meV per GPa.", "The least direct gap changes by +51 meV when squeezed and by −61 meV when stretched. Those make no single slope. The squeezed side alone gives a dE/d ln V of −2.56 eV and the stretched side −3.04, and neither counts as a result.", "The integral of the spin density's size, which is 0.31 μB per atom, changes by −0.55% when squeezed and by +0.57% when stretched, so d ln m/d ln V is 0.28."]}, "run_times": {"this_property": ["r²SCAN+U relaxation in a fixed cell, 5 runs (22 atoms, 175 k-points, spin-polarised): from 15 s (1 step) to 30 s (3 steps) on 16 vCPUs (AMD EPYC), summing to 2.1 min.", "r²SCAN+U single point with band energies, 3 runs (22 atoms, 175 k-points, bands at 35 k-points, spin-polarised): 18 to 22 s each on 16 vCPUs (AMD EPYC), summing to 61 s.", "Together these used 49 vCPU-minutes."]}}